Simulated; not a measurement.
{"formula": "U2O2Cl4F", "space_group": "Cmmm", "property": "lattice thermal conductivity", "of": {"temperature_K": 300}, "method": {"name": "harmonic phonons by finite displacements in r²SCAN+U", "program": "Our DFT code for the forces and phonopy 4.13 for the interpolation, with our own scripts for the force constants and sums", "known_error": "In our tests of r²SCAN, 11 of 136 crystals with a measured structure had an imaginary mode, and in 7 crystals whose lowest mode was at 20i to 73i cm⁻¹, VASP's lay within 9 cm⁻¹ of it."}, "notes": ["Its magnetic state has less symmetry than its space group, as has any distortion that comes with it, which can split modes, and where it makes two kinds of one named point, the softer is listed.", "Wavevectors q are in the reciprocal axes of the conventional cell.", "The vibrations are calculated without spin–orbit coupling, which can shift them with such heavy atoms.", "The remaining notes are on the crystal's structure and ground state.", "The ground state's moments on uranium are the spins alone, without the orbital moments that spin–orbit coupling brings. The real moments on uranium, and their order, may be quite different, or they may vanish.", "In our tests on UO₂, CeO₂ and CeF₃, the gap in r²SCAN+U was about 1 to 3 eV too narrow (against the measured gaps in Chen and Kaltsoyannis, J. Phys. Chem. C 126, 11426, 2022; Lukens et al., Chemical Science, 2023; and Itoh et al., Journal of Luminescence, 2009).", "r²SCAN+U can choose the wrong magnetic order, or give one to a crystal that really has none."], "caution": "Some of these results are doubtful; see the notes after them.", "values": {"conductivity_W_per_m_K": null}, "structure": {"cell": {"a": 8.4, "b": 12.581, "c": 4.12}, "sites": [["U", "4i", 0, 0.184, 0], ["O", "4j", 0, 0.1826, 0.5], ["Cl", "8p", 0.1871, 0.3691, 0], ["F", "2a", 0, 0, 0]], "relaxed_in": "r²SCAN+U (U = 1 eV on uranium)", "starting_structure": "a calculated one, made by putting other elements into a structure from the Materials Project or the Crystallography Open Database and relaxing it with the learned potential PET-OMat"}, "ground_state": {"method": "r²SCAN+U", "program": "our DFT code", "energy_above_hull_meV_per_atom": 35, "magnetic_order": "antiferromagnetic"}, "notes_on_the_results": {"notes": ["No conductivity was calculated, since the Boltzmann equation needs every phonon to be real.", "With so small a gap the electrons are smeared by 0.15 eV, as a metal's are, which can put some of them across it.", "There are imaginary modes at 4 of the 8 wavevectors that were calculated. The lowest calculated mode is 1226i cm⁻¹ at q = (0, 0, 1/2). It has 93% of its kinetic energy on O, and moves the atoms mostly along c. O moves furthest. So the crystal, as calculated, would distort at 0 K.", "With a Hubbard U, so large an imaginary mode probably means that the electrons' calculated state is itself unstable, or nearly so, to an order of charges or orbitals that its cell or symmetry leaves out. It then doesn't show that the real crystal distorts. So none of its frequencies counts as a value.", "Its d or f orbitals are ordered, and how its modes split depends on which of their states the search found.", "The remaining notes are on the crystal's structure and ground state.", "An order of the f orbitals shifts atoms by up to 0.04 Å, which is averaged out in the structure that is given."]}, "run_times": {"this_property": ["Our DFT code, r²SCAN+U single point, 86 runs (spin-polarised): from 2.4 min (18 atoms, 192 k-points) to 93 min (36 atoms, 96 k-points) on 16 vCPUs, summing to 55 h.", "Our DFT code, r²SCAN+U single point (36 atoms, 96 k-points, spin-polarised): 32 min on 32 vCPUs (Intel Xeon).", "Our DFT code, r²SCAN+U single point, with its SCF unconverged, 8 runs (36 atoms, 96 k-points, spin-polarised): 39 to 99 min each on 16 vCPUs, summing to 8.9 h.", "phonopy, phonon spectrum and thermal properties from given force constants (9 atoms): 2 s on 4 vCPUs (AMD EPYC).", "phonopy, phonon density of states from given force constants (9 atoms): 2 s on 4 vCPUs (AMD EPYC).", "Together these used 1034 vCPU-hours."]}}